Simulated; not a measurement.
{"formula": "CaYAuSe3", "space_group": "P2_1/m", "property": "point defect", "of": {"defect": "Y vacancy"}, "method": {"name": "r²SCAN supercell at one k-point, searched from several starting structures in PBEsol, corrected for its size, and set against HSE06's band edges", "program": "VASP 6.6.1, with our DFT code for the band edges and the permittivity, and pydefect 0.10.1 for the correction", "known_error": "This sort of defect wasn't checked systematically, but donors' levels deeper than 0.1 eV were 0.4 eV from measured ones on average, and anion vacancies' 0.6 eV; formation energies were 0.5 eV off for Schottky and Frenkel pairs, nearly all in halides, and a like calculation of neutral oxygen vacancies was 0.8 eV off; those tests had no host whose gap r²SCAN closes."}, "caution": "Some of these results are doubtful; see the notes after them.", "values": {"host_band_gap_eV": 0.47, "stable_charges": [-1, -2, -3], "further_charges_may_be_stable": true, "transition_levels": [{"charges": "-1/-2", "above_valence_band_eV": null, "below_conduction_band_eV": null}, {"charges": "-2/-3", "above_valence_band_eV": 0.41, "below_conduction_band_eV": 0.05}], "formation_energy_with_fermi_level_at_valence_band_top_eV": {"-1": null, "-2": 1.86, "-3": 2.27}, "formation_energy_with_fermi_level_in_mid_gap_eV": 1.39, "growth_for_these_energies": {"favours_the_defect": "most", "chemical_potentials_from_elements_at_0_K_eV": {"Y": -5.1}, "in_equilibrium_with": ["the phases into which the crystal would decompose, in its place", "elemental Au", "solid AuSe from the Materials Project", "solid Y₂Se₃ from the Materials Project"]}, "unpaired_electrons": {"-2": 1, "-3": 0}}, "structure": {"cell": {"a": 7.843, "b": 4.037, "c": 9.672, "beta": 104.92}, "sites": [["Ca", "2e", 0.2387, 0.25, 0.2826], ["Y", "2e", 0.6873, 0.25, 0.1706], ["Au", "2e", 0.1204, 0.25, 0.5777], ["Se", "2e", 0.0547, 0.25, 0.8313], ["Se", "2e", 0.5824, 0.25, 0.8619], ["Se", "2e", 0.6848, 0.25, 0.471]], "relaxed_in": "r²SCAN", "starting_structure": "a calculated one from the Open Quantum Materials Database"}, "ground_state": {"method": "r²SCAN", "program": "our DFT code", "energy_above_hull_meV_per_atom": 67, "magnetic_order": "none"}, "notes_on_the_results": {"notes": ["Charges from +3 to −3 were calculated, in a supercell of 48 atoms whose images lie 10.8 Å apart. There, at one mean-value k-point, away from Γ, VASP relaxed 38 defect structures with PBEsol, and then, with r²SCAN, the best at each charge that the defect held. A relaxation stops, often at its first step in the second functional, once it is predicted to gain under 4 meV more in the first or 8 meV in the second, and that gain is counted. One that runs out of steps may have up to 50 meV left. The size correction (after Kumagai and Oba) uses a static permittivity taken as 14 to 62 by axis. In our DFT code's perturbation theory with r²SCAN a polar vibration is too near zero in frequency to fix the permittivity, and that vibration is taken as real and very soft. That functional gives this crystal next to no gap, so the permittivity is a rough one, from a coarse k-mesh that avoids the points of high symmetry.", "Aligned by the mean electrostatic potential, HSE06's valence-band top lies 0.28 eV below r²SCAN's, and its conduction-band bottom 0.18 eV above r²SCAN's, whose gap is 0.01 eV with the supercell's settings. Since its bands meet or nearly do, r²SCAN's edges needn't be the same states as HSE06's, so whatever rests on them is rough. Spin–orbit coupling is left out, and may narrow that gap by up to a few tenths of an eV. Unless it is said below, a deep level stays put while those edges move, so its depth changes by that edge's shift.", "The level (−1/−2) isn't given: a further hole may well be held like the one before it, but this method can't show how deeply. It isn't known whether the defect can turn positive.", "At a charge of −3, its 6 nearest Se (at first 2.86 to 2.91 Å away) move about 0.1 Å outwards, and its 2 nearest Au (at first 3.22 Å away) move about 0.15 Å inwards. At a charge of −2, with one unpaired electron and 63% of the atoms' spin on two Au and three Se, its 6 nearest Se (at first 2.86 to 2.91 Å away) move by up to 0.3 Å outwards, and its 2 nearest Au (at first 3.22 Å away) move about 0.8 Å inwards.", "These energies put the crystal 67 meV per atom above its competing phases of other formulas, so it is taken as level with them, which narrows the chemical potentials' range or fixes them.", "At a charge of −1 or above, the vacancy's holes can bond the anions around it in many ways. So further starting structures brought those anions together, or moved one towards the empty site. The most promising new structures, if any, were also relaxed in r²SCAN, and count where it finds them clearly lower. A still lower one isn't ruled out. That near the conduction-band bottom, and at so high a charge, (−2/−3) may not lie in the gap at all, given the error of the correction for the cell's size.", "These further numbers aren't settled. By r²SCAN's own states, at +3, +2, +1, 0, −1, −2 and −3, (0/−1) lies 0.97 eV inside the valence band, and (−1/−2) lies 0.53 eV inside the valence band. A carrier in a wide orbital is counted from its band edge there, and moves with it from r²SCAN to HSE06. The energy of so spread a hole depends on the cell. At its one k-point, the perfect crystal's highest filled level lies 0.54 eV below the valence-band top.", "Whether a charge more positive than −1 is stable isn't known, since that turns on an energy that this method can't give.", "These numbers aren't settled, and are only for information. With the Fermi level at the valence-band top, the formation energy came out at 3.42 eV at a charge of +3, 3.06 eV at +2, 2.85 eV at +1, 1.83 eV or less at 0 and 1.84 eV or less at −1. A bound isn't a run's energy, but that of the next charge with a weakly bound carrier added.", "No growth is in equilibrium with so unstable a crystal. Its own atoms' chemical potentials are on average 0.07 eV higher than those that are used, and one element's may be many times that, which would shift the formation energies, but not the levels.", "The level (−2/−3) lies inside r²SCAN's own conduction band, and would leave the gap if it moved with that edge to HSE06's.", "The remaining notes are on the crystal's structure and ground state.", "The ground state's bands, in r²SCAN, touch or overlap only slightly, and that functional can close a real gap."]}, "run_times": {"this_property": ["Our DFT code, r²SCAN single point (12 atoms, 36 k-points): 16 s on 4 vCPUs (Intel Xeon).", "Our DFT code, HSE06 single point with band energies, 2 runs (12 atoms, 48 k-points): 2.0 min (bands at 2 k-points) and 2.2 min (bands at 5 k-points) on 16 vCPUs (AMD EPYC).", "Our DFT code, r²SCAN single point with band energies (12 atoms, 72 k-points, bands at 4 k-points): 19 s on 4 vCPUs (Intel Xeon).", "Our DFT code, r²SCAN DFPT permittivity and Born charges with their ground state (12 atoms, 30 k-points): 2.9 min on 16 vCPUs (AMD EPYC).", "Our DFT code, r²SCAN DFPT Γ-point phonons with their ground state (12 atoms, 30 k-points): 13 min on 16 vCPUs (AMD EPYC).", "pydefect, finite-size charge corrections, 46 runs: 2 to 3 s each on 4 vCPUs (AMD EPYC), summing to 94 s.", "Its runs, timed or not, include those on the perfect crystal, and any on an element, but not those behind its hull of competing phases."]}}